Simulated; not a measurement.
{"material": "amorphous Ti₀.₇La₀.₃O₁.₈₅ on GaN", "family": "amorphous insulators on GaN and silicon carbide", "design": {"channel": "GaN", "host": "Ti", "guest": "La", "share": 0.3, "nitrogen": 0}, "what": "one cell of amorphous Ti₀.₇La₀.₃O₁.₈₅", "formula": "La10Ti24O63", "method": "Quenched from the melt with the learned potential PET-MAD, which also gave the vibrations, and relaxed with its cell in r²SCAN (our DFT code). The gap with vibrations is from one snapshot, so its difference from the gap at rest is noisy. A gap is at Γ. It passes over one filled level for every 20 anions, and up to as many empty ones that are spread over fewer than ten atoms. The number of empty levels that are passed over is 0 in r²SCAN, 0 in HSE06, and in dielectric-dependent PBE0 0 at rest and 2 in the snapshot. So those four gaps may not all end on the same level. With no empty level passed over in each, and the same filled ones, the gaps would be 3.53, 4.76, 5.39 and 4.92 eV. Our DFT code is version 0.2.0, and VASP is version 6.6.1, in our patched build r10. PET-MAD gives forces in two ways, as the gradient of its energy and by a quicker direct prediction, which needn't agree with it. This cell was quenched with the gradient, and the glasses in the method's own check against measurements with the direct forces. The optical permittivity is from r²SCAN in VASP.", "check_against_measurements": {"summary": "Barriers for holes were compared with 18 photoemission values from three groups, mostly of simple oxides on GaN. A change of insulator within one group's values was 0.63 eV off, against 1.03 eV for predicting no change, but among the metal oxides alone it was hardly better than predicting no change. Barriers for electrons failed the same check (1.6 eV off, no better than no change), and oxynitrides, the interface's own dipole and the other properties are unchecked.", "properties": {"barrier for holes": {"bar": "missed, with an error in a change of 0.63 eV, where 0.5 was allowed and predicting no change gives 1.03", "least_change_taken_as_resolved": "0.65 eV"}}, "failed": {"barrier for electrons": "an error in a change of 1.63 eV, against a bar of 0.50 and 1.60 for predicting no change"}}, "known_limit": "Against 12 measured cases on GaN and SiC, ten of this method's conduction edges were within about 0.8 eV, as often high as low. MgO's was about 3 eV too low, and that of an oxide of Al and Ti 1.5 eV too high. So a change in the barrier for electrons between insulators was no better than predicting none.", "caveats": ["By our own rule, a cell is partly crystallised if its cations' strongest Bragg peak is over half a perfect crystal's. Glassy ones have 0.15 to 0.4 of it, and some lie between.", "The hybrid's gaps of these glasses can miss those of real films by about 2 eV either way. Silica's is 9.9 eV against a measured 8.9 (Afanas'ev and Stesmans, 2000), and MgO's barriers on GaN are 2.3 eV for holes and 0.1 for electrons, against a measured 1.2 and 2.8 (Supardan and colleagues, 2019)."], "quench_ps": 13.8, "partly_crystallised": false, "density_g_cm3": 4.147, "optical_permittivity_zz": 4.239, "gap_ev": {"r2scan": 3.529, "hse06": 4.759, "dielectric_dependent_pbe0": 5.388, "dielectric_dependent_pbe0_with_vibrations": 5.022}, "cations": {"La": {"anions_around": 7.7, "median_bond_angstrom": 2.548}, "Ti": {"anions_around": 5.125, "median_bond_angstrom": 1.912}}, "largest_force_left_ev_angstrom": 0.036, "structure_from_learned_potential": {"lattice_angstrom": [[11.247, 0.0, 0.0], [0.0, 11.247, 0.0], [0.0, 0.0, 11.247]], "sites_fractional": [["La", 0.5163, 0.5965, 0.1049], ["O", 0.4658, 0.6763, 0.3083], ["O", 0.2162, 0.157, 0.006], ["O", 0.674, 0.8381, 0.2012], ["Ti", 0.1983, 0.2396, 0.3915], ["Ti", 0.3549, 0.7808, 0.2703], ["Ti", 0.2893, 0.4432, 0.9426], ["Ti", 0.6279, 0.2014, 0.6992], ["O", 0.0809, 0.893, 0.362], ["O", 0.3874, 0.5732, 0.9119], ["O", 0.3082, 0.9428, 0.6644], ["Ti", 0.2589, 0.5146, 0.5913], ["O", 0.6321, 0.9673, 0.3952], ["O", 0.9112, 0.7137, 0.0302], ["O", 0.1995, 0.7078, 0.2849], ["Ti", 0.7987, 0.357, 0.5269], ["Ti", 0.3959, 0.1681, 0.9555], ["O", 0.5081, 0.419, 0.254], ["La", 0.5707, 0.534, 0.4156], ["O", 0.5241, 0.3078, 0.6565], ["O", 0.7003, 0.4684, 0.5734], ["O", 0.57, 0.9737, 0.0259], ["O", 0.1427, 0.5836, 0.4779], ["O", 0.1511, 0.1045, 0.2684], ["Ti", 0.1318, 0.2019, 0.1313], ["La", 0.0063, 0.9971, 0.526], ["O", 0.4213, 0.7465, 0.7609], ["O", 0.9227, 0.5635, 0.4026], ["Ti", 0.8007, 0.8162, 0.0783], ["La", 0.4095, 0.0481, 0.473], ["La", 0.8602, 0.6652, 0.5924], ["O", 0.7067, 0.3295, 0.8027], ["O", 0.9919, 0.0955, 0.1153], ["O", 0.6999, 0.0696, 0.2012], ["La", 0.1554, 0.9742, 0.9029], ["La", 0.5138, 0.9397, 0.7907], ["O", 0.7484, 0.2207, 0.0171], ["Ti", 0.3934, 0.3151, 0.2134], ["O", 0.5486, 0.1526, 0.8822], ["O", 0.4128, 0.5346, 0.5649], ["Ti", 0.687, 0.081, 0.966], ["O", 0.0336, 0.7914, 0.5568], ["O", 0.2941, 0.8263, 0.4501], ["O", 0.5021, 0.8552, 0.5657], ["O", 0.3543, 0.3073, 0.8804], ["Ti", 0.0426, 0.4468, 0.4522], ["Ti", 0.8379, 0.5144, 0.2645], ["O", 0.3685, 0.2316, 0.3663], ["O", 0.0335, 0.3125, 0.3626], ["O", 0.0158, 0.3088, 0.0763], ["O", 0.4419, 0.1969, 0.1119], ["O", 0.2499, 0.4976, 0.7556], ["Ti", 0.7898, 0.9502, 0.321], ["O", 0.1291, 0.9028, 0.1003], ["Ti", 0.8401, 0.9241, 0.7959], ["Ti", 0.2865, 0.6658, 0.8067], ["O", 0.7274, 0.0593, 0.8085], ["O", 0.7329, 0.8776, 0.6728], ["O", 0.1337, 0.5011, 0.9797], ["O", 0.7094, 0.5966, 0.2501], ["O", 0.8716, 0.4904, 0.9157], ["O", 0.8103, 0.9423, 0.9704], ["O", 0.3537, 0.4367, 0.0883], ["O", 0.678, 0.7029, 0.4985], ["O", 0.9929, 0.5473, 0.1796], ["Ti", 0.0466, 0.9756, 0.2176], ["O", 0.1952, 0.1181, 0.4945], ["La", 0.1357, 0.6937, 0.0924], ["La", 0.8457, 0.2237, 0.2104], ["O", 0.752, 0.2147, 0.5831], ["Ti", 0.5741, 0.9633, 0.1908], ["O", 0.7802, 0.3758, 0.3604], ["Ti", 0.8013, 0.6482, 0.8897], ["O", 0.6156, 0.4682, 0.9658], ["O", 0.688, 0.7187, 0.9868], ["O", 0.9465, 0.4162, 0.5796], ["Ti", 0.7425, 0.3779, 0.9502], ["O", 0.719, 0.6089, 0.7606], ["O", 0.8194, 0.4169, 0.1217], ["Ti", 0.9811, 0.4593, 0.0458], ["O", 0.3559, 0.7409, 0.1155], ["O", 0.8868, 0.7613, 0.8034], ["O", 0.5399, 0.0741, 0.6394], ["O", 0.8998, 0.0673, 0.3493], ["O", 0.8961, 0.8814, 0.2053], ["O", 0.2214, 0.3119, 0.2214], ["La", 0.55, 0.4831, 0.7524], ["O", 0.2368, 0.6875, 0.6452], ["O", 0.1943, 0.764, 0.8911], ["Ti", 0.3509, 0.8055, 0.609], ["O", 0.1996, 0.3759, 0.5075], ["O", 0.4273, 0.9392, 0.2677], ["Ti", 0.6622, 0.8586, 0.5227], ["O", 0.8295, 0.8743, 0.4583], ["O", 0.3529, 0.021, 0.8932], ["Ti", 0.143, 0.7544, 0.4393], ["O", 0.9768, 0.9899, 0.7541]]}, "structure_after_r2scan": {"lattice_angstrom": [[10.899, -0.069, 0.16], [-0.069, 11.397, -0.126], [0.16, -0.126, 11.434]], "sites_fractional": [["La", 0.5238, 0.5938, 0.11], ["O", 0.4661, 0.6737, 0.3103], ["O", 0.2167, 0.1593, 0.0038], ["O", 0.6631, 0.852, 0.1945], ["Ti", 0.1999, 0.2365, 0.3913], ["Ti", 0.359, 0.7792, 0.2707], ["Ti", 0.2956, 0.4425, 0.9494], ["Ti", 0.6294, 0.2, 0.6976], ["O", 0.0776, 0.8919, 0.355], ["O", 0.3923, 0.5726, 0.9169], ["O", 0.284, 0.9329, 0.685], ["Ti", 0.2595, 0.511, 0.5953], ["O", 0.6213, 0.9652, 0.4111], ["O", 0.9161, 0.7236, 0.0271], ["O", 0.2005, 0.7082, 0.2796], ["Ti", 0.7991, 0.3615, 0.5234], ["Ti", 0.3969, 0.1721, 0.9556], ["O", 0.5108, 0.4173, 0.2537], ["La", 0.5709, 0.532, 0.416], ["O", 0.5222, 0.3011, 0.6582], ["O", 0.6963, 0.47, 0.5759], ["O", 0.5753, 0.9818, 0.0152], ["O", 0.1537, 0.5841, 0.4759], ["O", 0.1532, 0.1061, 0.2676], ["Ti", 0.1321, 0.2019, 0.1329], ["La", 0.9998, 0.9954, 0.519], ["O", 0.4203, 0.7418, 0.7596], ["O", 0.9285, 0.5652, 0.3999], ["Ti", 0.8005, 0.8254, 0.0734], ["La", 0.4134, 0.0426, 0.4722], ["La", 0.854, 0.6566, 0.5992], ["O", 0.714, 0.3269, 0.8009], ["O", 0.9886, 0.1027, 0.1237], ["O", 0.6779, 0.0799, 0.221], ["La", 0.1584, 0.9689, 0.8905], ["La", 0.5134, 0.9372, 0.7863], ["O", 0.7564, 0.2192, 0.0138], ["Ti", 0.3974, 0.3109, 0.2134], ["O", 0.5552, 0.156, 0.8734], ["O", 0.4176, 0.5312, 0.5682], ["Ti", 0.6923, 0.0862, 0.949], ["O", 0.0261, 0.7891, 0.5503], ["O", 0.2862, 0.8212, 0.4591], ["O", 0.4923, 0.8559, 0.5754], ["O", 0.3636, 0.3092, 0.8818], ["Ti", 0.0466, 0.4503, 0.4494], ["Ti", 0.8404, 0.5174, 0.2641], ["O", 0.3727, 0.225, 0.3625], ["O", 0.027, 0.3138, 0.3656], ["O", 0.023, 0.3138, 0.0819], ["O", 0.4485, 0.1944, 0.1079], ["O", 0.2613, 0.49, 0.7559], ["Ti", 0.7748, 0.9554, 0.3213], ["O", 0.1278, 0.9094, 0.0965], ["Ti", 0.846, 0.9173, 0.7906], ["Ti", 0.2875, 0.6579, 0.812], ["O", 0.7366, 0.0549, 0.7961], ["O", 0.7383, 0.8667, 0.6695], ["O", 0.1375, 0.5084, 0.9785], ["O", 0.7127, 0.6029, 0.2506], ["O", 0.8762, 0.4911, 0.9213], ["O", 0.8166, 0.9436, 0.9607], ["O", 0.356, 0.4328, 0.0913], ["O", 0.6731, 0.6988, 0.502], ["O", 0.9943, 0.5553, 0.1758], ["Ti", 0.0462, 0.9791, 0.2176], ["O", 0.1899, 0.1169, 0.4918], ["La", 0.1372, 0.7024, 0.0902], ["La", 0.837, 0.2273, 0.2152], ["O", 0.7566, 0.2199, 0.5783], ["Ti", 0.5617, 0.9738, 0.1772], ["O", 0.7716, 0.3844, 0.3622], ["Ti", 0.8076, 0.647, 0.8946], ["O", 0.6144, 0.4602, 0.9672], ["O", 0.6885, 0.716, 0.9918], ["O", 0.9457, 0.4297, 0.5791], ["Ti", 0.7454, 0.3741, 0.9472], ["O", 0.7214, 0.603, 0.7701], ["O", 0.8186, 0.4172, 0.126], ["Ti", 0.9845, 0.4595, 0.0489], ["O", 0.3696, 0.7444, 0.1174], ["O", 0.8926, 0.7572, 0.8029], ["O", 0.5413, 0.0713, 0.64], ["O", 0.8902, 0.0703, 0.3502], ["O", 0.8882, 0.8916, 0.2001], ["O", 0.2235, 0.3118, 0.2278], ["La", 0.5472, 0.4755, 0.7554], ["O", 0.2284, 0.6769, 0.6577], ["O", 0.1957, 0.7624, 0.8943], ["Ti", 0.3345, 0.8031, 0.6186], ["O", 0.2014, 0.3752, 0.5044], ["O", 0.4206, 0.9416, 0.2704], ["Ti", 0.66, 0.8535, 0.5251], ["O", 0.8226, 0.8734, 0.4468], ["O", 0.3577, 0.0248, 0.8932], ["Ti", 0.1345, 0.7509, 0.4314], ["O", 0.9854, 0.9829, 0.7445]]}, "run_times": ["r²SCAN and HSE06 on the channel's crystal in our DFT code (4 atoms): 11 s on 16 vCPUs (Intel Xeon).", "melt and quench of the insulator on the channel with PET-MAD, 10 runs (291 atoms): 778 to 7,437 s each on 16 vCPUs (AMD EPYC, Intel Xeon).", "r²SCAN relaxation of the stack in our DFT code, 10 runs (381 atoms): 522 to 970 s each on 16 vCPUs (AMD EPYC, Intel Xeon).", "melt, quench and vibrations of the glass with PET-MAD, on its energy's gradient, 6 runs (97 atoms): 3,051 to 3,163 s each on 4 vCPUs (AMD EPYC).", "r²SCAN relaxation of the glass in our DFT code, 6 runs (97 atoms): 147 to 970 s each on 16 vCPUs (AMD EPYC).", "levels of the glass in our DFT code, once with HSE06 and twice with dielectric-dependent PBE0, 6 runs (97 atoms): 258 to 690 s each on 16 vCPUs (AMD EPYC, Intel Xeon)."]}